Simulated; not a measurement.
{"formula": "Cd8Te7Se", "space_group": "F-43m", "property": "spin–orbit splittings at the band edges", "method": {"name": "r²SCAN with spin–orbit coupling", "program": "dft", "known_error": "In our tests on 11 semiconductors with no atom heavier than tellurium, r²SCAN's split-off energies were typically 5% under the measured ones (in Carrier and Wei, arXiv:cond-mat/0403409), while its gaps are usually too narrow, and its spin splittings have had only one test against measurement (Sakano et al., arXiv:1205.3005)."}, "notes": ["The bands, and so the gap, were made self-consistent with spin–orbit coupling, with no atom moved.", "The remaining notes are on the crystal's structure and ground state.", "Without spin–orbit coupling, a narrow gap in r²SCAN+rVV10 of a compound of Sb, Te, Hg or Tl can be too wide as well as too narrow.", "With spin–orbit coupling a gap in r²SCAN+rVV10 is usually too narrow, so it needn't be nearer the real one than the gap without."], "caution": "Some of these results are doubtful; see the notes after them.", "structure": {"cell": {"a": 12.931}, "sites": [["Cd", "16e", 0.1254, 0.1254, 0.1254], ["Cd", "16e", 0.6201, 0.6201, 0.6201], ["Te", "4a", 0, 0, 0], ["Te", "24g", 0.5011, 0.25, 0.25], ["Se", "4b", 0.5, 0.5, 0.5]], "relaxed_in": "r²SCAN+rVV10", "starting_structure": "an ordered model of a disordered alloy, made by putting other elements into a structure from the Materials Project or the Crystallography Open Database and relaxing it with the learned potential PET-OMat"}, "values": {"r²SCAN_gap_without_the_coupling_eV": 1.02, "r²SCAN_gap_with_the_coupling_eV": 0.77, "valence_top_at": "Γ", "conduction_bottom_at": "Γ", "valence_spin_splitting_meV": 0, "conduction_spin_splitting_meV": 0, "conduction_spin_splitting_coefficient_α_eV_Å": "under 0.05"}, "ground_state": {"method": "r²SCAN+rVV10", "program": "dft", "energy_above_hull_meV_per_atom": 7, "magnetic_order": "none"}, "notes_on_the_results": {"notes": ["Without the coupling, the valence edge at Γ is a threefold level. With it, the second pair of levels there lies under 1 meV lower than the first, and the third 709 meV lower. The closest fit to one threefold level has a split-off energy of 709 meV. That doesn't count as a value, since without the coupling another level lies 662 meV lower, and the coupling here may be strong enough to mingle the two.", "Without the coupling, the conduction edge isn't a threefold level that lies clear of the other bands, so it gets no split-off energy.", "Spins at the valence edge: the band's two branches lie within 1 meV of each other. At Γ the level is fourfold, or nearly, so no one linear coefficient describes it.", "Spins at the conduction edge: the band's two branches lie within 1 meV of each other. Near Γ they have no splitting that is linear in k, or one with a coefficient under 0.05 eV Å.", "The remaining notes are on the crystal's structure and ground state.", "The ground state's band edges weren't searched for again with spin–orbit coupling, so its gap with that may be too wide."]}, "run_times": {"this_property": ["r²SCAN single point, 2 runs (16 atoms): 13 s (16 k-points) and 24 s (4×4×4 k-mesh) on 4 vCPUs (AMD EPYC).", "r²SCAN single point with band energies, 2 runs (16 atoms, 16 k-points): 15 s (bands at 2 k-points) and 37 s (bands at 22 k-points) on 4 vCPUs (AMD EPYC).", "r²SCAN+SOC single point with band energies (16 atoms, 16 k-points, with a search for the band edges over many further k-points): 65 s on 16 vCPUs (AMD EPYC).", "Together these used 23 vCPU-minutes."]}}